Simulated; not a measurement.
{"formula": "Na2CuF4", "space_group": "P2_1/c", "property": "band gap", "method": {"name": "HSE06, without phonons or spin–orbit coupling", "program": "dft", "known_error": "In our tests on 44 magnetic insulators of 3d metals, HSE06 missed the measured gap, mostly an edge of absorption, by 0.7 eV on average, and was usually too wide."}, "notes": ["Excitations within a partly filled d shell can absorb light far below this gap.", "The remaining notes are on the crystal's structure and ground state.", "r²SCAN can choose the wrong magnetic order, or give one to a crystal that really has none."], "caution": "The crystal's structure or ground state is in some doubt; see the notes after the results.", "values": {"band_gap_eV": 4.96, "gap_type": "direct", "valence_top_at": "Γ", "conduction_bottom_at": "Γ", "least_direct_gap_eV": 4.96, "sizes_of_the_largest_moments_within_atomic_spheres_μB": {"Cu": 0.81}}, "structure": {"cell": {"a": 3.271, "b": 9.197, "c": 5.592, "beta": 92.47}, "sites": [["Na", "4e", 0.4847, 0.1825, 0.5828], ["Cu", "2a", 0, 0, 0], ["F", "4e", 0.0103, 0.6918, 0.6254], ["F", "4e", 0.4243, 0.0503, 0.2354]], "relaxed_in": "r²SCAN", "starting_structure": "a measured one from the Crystallography Open Database"}, "ground_state": {"method": "r²SCAN", "program": "dft", "energy_above_hull_meV_per_atom": 0, "band_gap_eV": 1.72, "magnetic_order": "ferromagnetic", "kind_of_order_is_decided_in_this_method": false}, "notes_on_the_results": {"notes": ["Both edges belong to the minority spin.", "The remaining notes are on the crystal's structure and ground state.", "Learned potentials relaxed some other structures of this formula and put them higher, and DFT didn't calculate them, so one may still be lower.", "The magnetic order is undecided, since the lowest states are too close to rank with confidence.", "The gap depends on the order: in r²SCAN and on the same k-points, another state, with opposed spins and no net moment, has a gap that is 0.11 eV wider."]}, "run_times": {"this_property": ["HSE06 single point with band energies (14 atoms, 48 k-points, bands at 6 k-points, spin-polarised): 38 s on 16 vCPUs (AMD EPYC)."]}}